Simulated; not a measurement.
{"formula": "Mg2(PO4)(OH)", "space_group": "Pnma", "property": "lattice thermal conductivity", "of": {"temperature_K": 600}, "method": {"name": "the phonons' Boltzmann equation with three-phonon, four-phonon and isotope scattering, and wave-like tunnelling between branches, on forces from r²SCAN", "program": "The DFT code, phono3py 4.13 and FourPhonon 1.3, with our own scripts for the force constants", "known_error": "In our tests near 300 K, some in PBEsol, crystals that were too anharmonic for this method or had imaginary modes came out at 0.3 to 4 times the measured value."}, "notes": ["The crystal is taken as perfectly ordered, and any mixing of its elements on one kind of site, as in a solid solution, would usually lower the conductivity, and greatly if their masses differ widely.", "An element's sites are numbered in the order in which the structure lists them.", "Wavevectors q are in the reciprocal axes of the conventional cell.", "The remaining notes are on the crystal's structure and ground state.", "A real form can lie above another if it is made at high pressure or temperature. DFT can also misrank two forms, as r²SCAN puts rutile above anatase, and hcp Co above bcc.", "The gap in r²SCAN is typically 20 to 30% too narrow, by our tests."], "caution": "Some of these results are doubtful; see the notes after them.", "structure": {"cell": {"a": 8.24, "b": 6.137, "c": 7.391}, "sites": [["Mg", "4a", 0, 0, 0], ["Mg", "4c", 0.177, 0.25, 0.4226], ["H", "4c", 0.4479, 0.25, 0.2348], ["P", "4c", 0.3237, 0.25, 0.8331], ["O", "4c", 0.0413, 0.25, 0.186], ["O", "4c", 0.3651, 0.25, 0.6268], ["O", "4c", 0.4803, 0.25, 0.9387], ["O", "8d", 0.2218, 0.0456, 0.8754]], "relaxed_in": "r²SCAN", "starting_structure": "a calculated one from the Materials Project"}, "values": {"conductivity_W_per_m_K": null}, "ground_state": {"method": "r²SCAN", "program": "dft", "energy_above_hull_meV_per_atom": 6, "magnetic_order": "none"}, "notes_on_the_results": {"notes": ["The conductivity isn't settled, since the calculation gives its phonons a mean width of 20.5% of their frequencies, counting none as over 100%, which is too wide for the method, whose limit is 8%. That width may be the method's error, since the crystal has stiff bonds, with phonons up to 3728 cm⁻¹, and where such bonds swing, as in a molecular ion, this method can overstate four-phonon scattering. Without four-phonon scattering, whose calculated rates are unsure once they are so high, the mean width would be 3.0%. The fitted force constants give no imaginary phonon.", "The solution itself came to 2.46 W/(m K), as a mean over directions. That and the figures below may be far off, and count as no values. In our tests, crystals that were too anharmonic mostly came out at 0.4 to 0.9 times their measured conductivities, but CuI at 4 times. The force constants were fitted to the forces in 40 randomly displaced supercells, with Born charges found by perturbation theory with r²SCAN.", "By direction, the solution came to 2.42 W/(m K) along a, 2.72 along b and 2.24 along c. These values by direction aren't settled, since the mesh of phonons is too coarse for them.", "The heat capacity is 3.34 MJ/(m³ K). In displacements as large as classical thermal motion's, the cubic forces are 20% of the harmonic ones. The strongest bonds set that figure, which says little of a loosely held atom. Over all the modes, most of which carry little heat, the phonons' widths are on average 20.5% of their frequencies, and would be 3.0% without four-phonon scattering. Four-phonon collisions make 42% of the scattering of those that carry the heat.", "Half of the heat is carried by phonons below 72 cm⁻¹, and nine tenths below 284, in a spectrum that reaches 3728 and whose widest gap runs from 1236 to 3723. Half is carried by free paths of over 11 nm, in modes that hold 0.46% of the heat capacity. Half is carried by phonons that are faster than 3.9 km/s, and half by those that live longer than 2.4 ps. These medians follow whichever modes still carry the heat, so more scattering can raise them.", "By frequency, in steps of 50 cm⁻¹ from zero, the shares of the heat are 21, 47, 12, 3, 5, 4, 2 and 2%, with 4% above 400. By branch, counted from the lowest at each wavevector, the first 6 carry 33, 28, 7, 9, 1 and 0%, and the other 102 together 23%.", "These are the 8 modes with the largest shares of the heat on this mesh of 125 wavevectors, each with its number of equivalent wavevectors, its frequency, speed and lifetime, and their joint share: branch 1 at q = (0, 0, 1/5), ×2, 39 cm⁻¹, 4.0 km/s, 18 ps, 6.7%; branch 1 at q = (1/5, 0, 0), ×2, 37 cm⁻¹, 4.5 km/s, 12 ps, 4.9%; branch 2 at q = (0, 1/5, 0), ×2, 52 cm⁻¹, 4.7 km/s, 6.0 ps, 4.1%; branch 2 at q = (1/5, 1/5, 1/5), ×8, 73 cm⁻¹, 3.9 km/s, 2.9 ps, 3.4%; branch 1 at q = (1/5, 0, 1/5), ×4, 51 cm⁻¹, 3.9 km/s, 5.6 ps, 3.4%; branch 4 at q = (1/5, 0, 1/5), ×4, 95 cm⁻¹, 6.3 km/s, 2.1 ps, 3.3%; branch 2 at q = (1/5, 0, 1/5), ×4, 53 cm⁻¹, 4.0 km/s, 5.2 ps, 3.3%; branch 1 at q = (0, 1/5, 0), ×2, 49 cm⁻¹, 4.5 km/s, 5.3 ps, 3.2%. The modes nearest Γ also stand for the longer waves that the mesh misses, so their shares, and those of the lowest frequencies, depend on the mesh. The four-phonon rates are sampled at random, so the lifetime and share of a mode that is scattered mostly that way can be far off.", "It would be 64% higher without four-phonon scattering, 1% higher with one isotope of each element, and the same by relaxation times. Tunnelling between modes gives 47% of it, or 1.1 W/(m K), which is left out of the shares of the heat above. Our own correction for the longest sound waves, which phono3py's mesh samples poorly, gives 11% of the conductivity. In grains of 100 nm, whose walls scatter every phonon, it is 2.26 W/(m K), or 92% as much. That includes 1.1 W/(m K) of tunnelling, which was calculated again with the walls' scattering added to the modes' widths. Of the heat in those grains, tunnelling aside, half is carried below 80 cm⁻¹ and nine tenths below 302, and the lowest three branches carry 63%. Tunnelling isn't calculated again for the mean values without four-phonon scattering and with one isotope of each element, but is held at 1.1 W/(m K).", "By the fitted force constants, the lowest optical mode at Γ is 71 cm⁻¹, with 84% of its kinetic energy on O (55% on O3 and 24% on O4) and 10% on P; and the lowest mode of the waves that double the cell, at q = (0, 0, 1/2), is 75 cm⁻¹, moving the atoms mostly along b, with 69% of its kinetic energy on O (37% on O3 and 23% on O4), 15% on Mg and 15% on P. A mode can be low because its atoms are heavy, so these shares needn't show which atom is held most loosely.", "At 600 K its phonons are strongly damped. Heat then also shifts their frequencies, which is left out, and can change the value by a third or more. The widths and the four-phonon share may be too high, and the conductivity too low, since the crystal has stiff bonds, with phonons up to 3728 cm⁻¹, and where such bonds swing, as in a molecular ion, this method can overstate four-phonon scattering. Hydrogen's zero-point motion is large, and its effect on the force constants is left out. In our test, r²SCAN gave LiH 1.5 times its measured conductivity, and NaH 3 times a pressed pellet's.", "A separate calculation of its harmonic spectrum, by frozen waves, found no imaginary mode at its own wavevectors.", "The remaining notes are on the crystal's structure and ground state.", "The crystal lies 6 meV per atom above another structure of this formula, one built by analogy with a form of Zn₂HPO₅, in space group Pnnm."]}, "run_times": {"this_property": ["Drawing of randomly displaced supercells: 4 s on 4 vCPUs (AMD EPYC).", "r²SCAN single point, 44 runs: from 8 s (108 atoms, 4 k-points) to 42 s (180 atoms, 2×2×2 k-mesh) on 16 vCPUs, summing to 11 min.", "r²SCAN DFPT permittivity and Born charges with their ground state (36 atoms, 24 k-points, further k-points of its own for the field's response): 19 s on 16 vCPUs (AMD EPYC).", "phono3py and FourPhonon, phonon Boltzmann transport with three-phonon scattering and randomly sampled four-phonon processes, after a fit of force constants to given forces (36 atoms, 125 three-phonon q-points): 6.2 min on 16 vCPUs (AMD EPYC).", "Together these used 4.8 vCPU-hours."]}}